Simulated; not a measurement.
{"formula": "Y2NiS", "space_group": "Cmcm", "property": "plasma frequency and Fermi velocity", "method": {"name": "r²SCAN", "program": "The DFT code and BoltzTraP2 26.3.1", "known_error": "In our tests on 28 metals, its plasma frequencies missed the measured ones by 13% in the median and were mostly too high, most of all in the magnets Fe and FeSn, at 1.7 and 2.6 times the measured."}, "notes": ["BoltzTraP2 interpolated the bands from 585 irreducible k-points. The sums over the Fermi surface are at 300 K, without spin–orbit coupling. The plasma frequency is Drude's, unscreened. All electrons are taken to have one mean free path λ, which isn't calculated. Correlations that make electrons heavier are left out."], "structure": {"cell": {"a": 3.836, "b": 22.123, "c": 3.937}, "sites": [["Y", "4c", 0, 0.0665, 0.25], ["Y", "4c", 0, 0.3162, 0.25], ["Ni", "4c", 0, 0.4665, 0.25], ["S", "4c", 0, 0.1921, 0.25]], "relaxed_in": "r²SCAN", "starting_structure": "a calculated one from the Alexandria database"}, "values": {"plasma_frequency_eV": 3.02, "rms_fermi_velocity_1e5_m_per_s": 3.36, "resistivity_times_mean_free_path_1e-16_ohm_m2": 19.9, "lowest_plasma_frequency_eV": 1.45, "highest_plasma_frequency_eV": 3.78, "resistivity_times_mean_free_path_along_best_axis_1e-16_ohm_m2": 13.2, "resistivity_times_mean_free_path_along_worst_axis_1e-16_ohm_m2": 68.8}, "ground_state": {"method": "r²SCAN", "program": "dft", "energy_above_hull_meV_per_atom": 11, "magnetic_order": "none"}, "notes_on_the_results": {"notes": ["The plasma frequency is 3.78 eV along c, 3.30 along a and 1.45 along b, with a root mean square of 3.02. On their own k-mesh, these sums have 0.64 states per eV and atom at the Fermi level.", "The resistivity times λ is 13.2 × 10⁻¹⁶ Ω m² along c, 16.5 along a and 68.8 along b, with a harmonic mean of 19.9."]}, "run_times": {"this_property": ["r²SCAN single point with band energies (8 atoms, 280 k-points, bands at 96 k-points): 19 s on 4 vCPUs (AMD EPYC).", "r²SCAN single point with band energies, 4 runs (8 atoms, 280 k-points): from 13 s (bands at 320 k-points) to 15 s (bands at 585 k-points) on 16 vCPUs (AMD EPYC), summing to 58 s.", "BoltzTraP2, band interpolation and Boltzmann transport, 3 runs (8 atoms, 6 bands): from 3 s (96 irreducible k-points) to 4 s (585 irreducible k-points) on 4 vCPUs (Intel Xeon), summing to 11 s.", "Together these used 17 vCPU-minutes."]}}